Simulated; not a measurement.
{"formula": "CeNiPuO6", "space_group": "P-31c", "property": "magnetic ground state among collinear orders", "method": {"name": "r²SCAN+U (U = 1 eV on Ce and 2.4 eV on Ni)", "program": "dft", "known_error": "On oxides and halides with a U in our tests, it told rightly whether a magnet has a net moment or is an antiferromagnet in 158 of 184, missed measured ordered moments by 0.3 μB on average, and gave an order to 10 of 11 that really have none."}, "notes": ["The moments are spins alone, and a site's is that within a sphere whose radius is about 0.4 of its atom's shortest bond.", "The values with spin–orbit coupling rest on a further run, with no atom moved and the spins started along c. All the others leave it out. A small change in an actinide's spin doesn't show that the coupling matters little.", "A partly filled 5f shell has several states in r²SCAN, and a calculation can end in one that is up to 0.1 eV per atom above the lowest, with another gap and another ranking of the magnetic orders.", "The moments on plutonium are the spins alone, without the orbital moment, which opposes the spin and is usually as large or larger. The real moments on plutonium, and their order, may be quite different, or they may vanish.", "r²SCAN puts the filled 5f levels of plutonium too high and the empty ones too low, so the real gap may be much wider than r²SCAN's, as it was by 1.5 to 2 eV in our tests of three dioxides.", "With spin–orbit coupling a gap in r²SCAN+U is usually too narrow, so it needn't be nearer the real one than the gap without."], "caution": "Some of these results are doubtful; see the notes after them.", "values": {"magnetic_order": "ferromagnetic", "kind_of_order_is_decided_in_this_method": true, "net_moment_μB_per_formula_unit": 4.0, "magnetisation_T": 0.39, "site_moments_μB": {"Ce": 0.09, "Ni": 1.65, "Pu": 2.07, "O": -0.04}, "with_spin_orbit": {"sizes_of_spin_moments_μB": {"Ni": 1.65, "Pu": 1.81}, "net_spin_moment_μB_per_formula_unit": 3.78}, "without_it_on_the_same_k_points": {"sizes_of_spin_moments_μB": {"Ni": 1.65, "Pu": 2.07}, "net_spin_moment_μB_per_formula_unit": 4.0}, "list_of_orders": [{"order": "parallel spins", "energy_meV_per_magnetic_atom": 0}, {"order": "spins opposed in none of the Ni–Pu pairs at 3.03 Å, half at 5.03 Å and half of the Ni–Ni pairs at 5.87 Å", "energy_meV_per_magnetic_atom": 1.3}, {"order": "spins opposed in half of the Ni–Pu pairs at 3.03 Å, half at 5.03 Å and all of the Ni–Ni pairs at 5.87 Å", "energy_meV_per_magnetic_atom": 1.6}, {"order": "Ni opposed to Pu (spins opposed in all of the Ni–Pu pairs at 3.03 Å, all at 5.03 Å and none of the Ni–Ni pairs at 5.87 Å)", "energy_meV_per_magnetic_atom": 2.4}]}, "structure": {"cell": {"a": 5.247, "c": 10.066}, "sites": [["Ce", "2b", 0, 0, 0], ["Ni", "2c", "1/3", "2/3", 0.25], ["Pu", "2d", "2/3", "1/3", 0.25], ["O", "12i", 0.0006, 0.3476, 0.6361]], "relaxed_in": "r²SCAN+U (U = 1 eV on Ce and 2.4 eV on Ni)", "starting_structure": "a calculated one from the Alexandria database"}, "ground_state": {"method": "r²SCAN+U", "program": "dft", "energy_above_hull_meV_per_atom": 100}, "notes_on_the_results": {"notes": ["By their coarse meshes of k-points, the list's energies can be several meV off.", "This is the lowest state found from 15 collinear starts. The list's distances and energies, per Ni or Pu atom, are from rougher runs with fewer k-points, on the structure relaxed from parallel spins. With the full k-points, and relaxed only where that promised a gain, the best other state lies 1.3 meV per Ni or Pu atom higher. The list leaves out further states, from +2.2 up."]}}